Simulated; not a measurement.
{"film": "amorphous Ga₂O₃", "defect": "one added H", "method": "Plane-wave PAW DFT in VASP 6.6.1, with the potentials In_d, Ga_d_GW, Zn, O and H, at 450 eV, in a periodic amorphous cell of about 72 metal atoms, made self-consistent at the one k-point (¼, ¼, ¼). Each run begins with a rough one in PBEsol, which in a charged cell gives a BRMIX warning, as it starts from neutral atoms. Every run is a single point at a structure that r²SCAN relaxed in our DFT code, in a cell that a learned potential had quenched. A defect's structure is a minimum from a search about one site. It needn't be the lowest there, nor its charge the stable one. The cell has one defect for about 100 O, and a uniform background cancels any charge. Its O are matched to the perfect film's by the least movement, which also names any vacant site, and a distance from the defect is from the nearest of that site and its H. r²SCAN and LAK are meta-GGAs, and HSE06 is a screened hybrid. A quadrupole coupling, as NMR sees it, is C_Q = eQV_zz/h, where V_zz is the largest principal value in size of the electric field gradient at the nucleus, with the atoms at rest and no spin. η is that tensor's asymmetry, from 0 to 1, and near 1 the sign of C_Q means little. Q is 2.85783 for ²H, −25.58 for ¹⁷O, 772 for ¹¹⁵In, 107 for ⁷¹Ga and 122 for ⁶⁷Zn, in mb (Pyykkö, Mol. Phys. 116, 1328, 2018), the last good to 8%. The cores are frozen, so their polarisation is left out. The atoms described are any H, any hydroxyl's O, the nearest metal to any H on metal and, where electrons are trapped, the nearby metal or pair of metals whose spheres gain most s electrons in r²SCAN. Beside an H, those must also match the metals that hold the electrons in our DFT code. If that leaves no O or no metal, the most changed one is added, which is that within 4 Å whose 1s level the defect moves most, up or down. In, Ga and Zn count as bonded to O within 2.65, 2.35 and 2.5 Å, and to H within 2.45, 2.2 and 2.25, and H to O within 1.3.", "film's_making": "The film is modelled by 8 cubic, periodic and stoichiometric cells of 180 atoms, with no surface and no hydrogen of their own. A learned potential cooled each from a melt, at 10 K/ps from 1,900 to 700 K, at no pressure. r²SCAN relaxed the cells to zero pressure, though a cube keeps a shear stress of about 1 GPa, and aged them: it put a vacancy (neutral, and +2) or a proton at each O, or a hydride beside each metal atom, relaxed, undid that and relaxed again, and kept any form that was over 0.04 eV lower with no O–O or metal–metal bond. A wider search can still find lower ones. A sputtered or ALD film isn't made so, and its structure may differ.", "known_errors": "Against PySCF's r²SCAN with all electrons in 11 small molecules, the gradients at In, Ga and Zn were on average 10 to 12% too small with the usual potentials, and 2 to 4% with semicore ones, which free the next s and p shells. With either they were about 4% too small at O, and 3% too large at H. In four cells of amorphous InGaZnO₄, semicore potentials raised In's by 10%, Ga's by 9% and Zn's by 4%. No value here is corrected for that. In five defects' cells with the usual potentials, a cutoff of 600 eV or four k-points moved an element's in r²SCAN by under 1% on average. No larger cell was tried, and no second code has repeated a film.", "lab_check": "Against seven measured couplings of Zn, Ga and O in crystalline oxides and hydroxides, r²SCAN's median miss was 20%, which misses our bar of 15%, LAK's 20% and HSE06's 18%. r²SCAN's were 20 to 26% too small at three Ga, 43% at the one Zn, and up to 17% too large at three O. With semicore potentials, which we tried afterwards, its median miss was 18%. We found none at In or H, or in a film.", "series": "Quadrupole couplings: added H atoms in amorphous Ga₂O₃", "cell": {"name": "cell 8, site 121", "atoms_with_no_defect": "Ga72 O108", "side_Å": 12.96, "film's_density_g/cm³": 5.26}, "charge": "−1", "hydrogen_is": "a hydroxyl", "atoms_within_4_Å_of_the_defect_or_described_below,_by_their_numbers_in_this_cell,_xyz_in_Å": "H 180: 0.00 0.00 0.00; O 154: -0.36 0.91 -0.11; O 87: 0.11 -1.82 0.35; Ga 45: -1.95 0.88 -1.26; O 89: 1.43 -0.13 -2.04; Ga 66: 0.79 2.39 0.04; O 148: -1.25 -0.23 2.26; Ga 17: 0.20 -1.52 2.22; O 121: -0.94 0.06 -2.72; Ga 34: 0.28 -1.62 -2.37; O 115: 2.76 -0.99 0.20; Ga 54: -2.74 -0.61 1.24; O 111: 1.57 -0.27 2.68; O 86: -3.13 -0.28 -0.49; Ga 47: 0.51 1.33 -2.93; Ga 60: 1.92 -2.76 0.11; O 80: -1.21 -2.60 -1.85; O 117: 0.86 2.79 -1.78; Ga 41: -1.29 -3.17 -0.05; Ga 65: 3.21 0.00 -1.33; O 118: 2.62 2.35 0.25; O 113: -0.13 3.45 1.18; O 159: -2.42 2.69 -0.72; O 142: -2.34 -2.58 1.32; O 76: 1.48 -3.05 -1.74; Ga 62: 3.29 -0.57 1.93; Ga 3: 3.98 -4.20 -0.19", "about_this_form": ["A wider search in r²SCAN has since found a lower form at this site and charge.", "Its H is bonded as at charge +1, and metals nearby trap the two further electrons. Except in Ga-rich films with no In, such forms nearly always lie over their site's form at +1 in HSE06, even with the Fermi level at the conduction edge."], "nuclei": [{"nucleus": "²H of atom 180", "is": "a hydroxyl's H", "neighbours_(and_how_many_O_each_metal_has)": "nearest O at 0.986 and 1.86 Å; its O has Ga at 1.87 Å (4 O), Ga at 1.96 Å (5 O)", "C_Q_MHz": {"r²SCAN": 0.226, "LAK": 0.224, "HSE06": 0.227}, "η": {"r²SCAN": 0.11, "LAK": 0.11, "HSE06": 0.11}}, {"nucleus": "¹⁷O of atom 154", "is": "a hydroxyl's O", "neighbours_(and_how_many_O_each_metal_has)": "Ga at 1.87 Å (4 O), Ga at 1.96 Å (5 O); H at 0.986 Å", "from_the_defect_Å": 0.99, "in_the_perfect_film": "Ga at 1.81 Å (4 O), Ga at 1.82 Å (5 O), Ga at 2.09 Å (6 O)", "moved_from_there_Å": 0.75, "in_the_perfect_film_in_r²SCAN": {"C_Q_MHz": -5.49, "η": 0.6}, "C_Q_MHz": {"r²SCAN": 8.02, "LAK": 7.88, "HSE06": 8.07}, "η": {"r²SCAN": 0.4, "LAK": 0.46, "HSE06": 0.4}}, {"nucleus": "⁷¹Ga of atom 3", "is": "a metal with a share of the trapped electrons", "neighbours": "O at 1.87, 1.96 and 2.02 Å; nearest metal Ga at 2.53 Å", "from_the_defect_Å": 5.79, "in_the_perfect_film": "O at 1.83, 1.88, 1.91, 2.03 and 2.17 Å; nearest metal Ga at 2.93 Å", "moved_from_there_Å": 1.48, "s_electrons_gained_in_r²SCAN": 0.18, "in_the_perfect_film_in_r²SCAN": {"C_Q_MHz": -19.4, "η": 0.93}, "C_Q_MHz": {"r²SCAN": 22.9, "LAK": -24.3, "HSE06": -24.1}, "η": {"r²SCAN": 0.99, "LAK": 0.97, "HSE06": 1.0}}], "other_atoms_within_4_Å": {"columns": "the atom (and its neighbours), its distance from the defect in Å, C_Q in MHz in the perfect film in r²SCAN, the same here in r²SCAN, LAK and HSE06, and η here in r²SCAN", "rows": ["O 87 (Ga3) 1.86 4.29 2.31 2.16 2.39 0.96", "Ga 45 (5 O) 2.48 -26.2 -5.9 -5.8 -6.2 0.87", "O 89 (Ga3) 2.49 6.13 5.70 5.40 5.82 0.43", "Ga 66 (4 O) 2.51 31.2 20.2 20.2 20.9 0.69", "O 148 (Ga3) 2.60 4.75 5.46 5.14 5.61 0.18", "Ga 17 (5 O, was 4 O) 2.70 -16.0 -19.0 -19.2 -19.7 0.30", "O 121 (Ga4) 2.88 -2.22 -1.27 -1.27 -1.27 0.30", "Ga 34 (5 O) 2.88 -18.8 -21.3 -21.5 -22.0 0.50", "O 115 (Ga3) 2.94 5.98 6.31 5.98 6.46 0.19", "Ga 54 (5 O) 3.07 21.7 24.7 25.2 25.5 0.79", "O 111 (Ga3) 3.12 6.50 5.93 5.50 6.17 0.39", "O 86 (Ga2, was Ga3) 3.18 5.59 5.30 4.96 5.50 0.36", "Ga 47 (5 O, was 6 O) 3.26 -7.2 -6.6 -6.6 -6.8 0.70", "Ga 60 (4 O) 3.36 -13.7 18.5 19.4 19.2 0.38", "O 80 (Ga3) 3.41 5.70 5.27 4.91 5.45 0.38", "O 117 (Ga3, was Ga4) 3.41 2.94 5.65 5.34 5.80 0.25", "Ga 41 (5 O) 3.42 -15.3 -14.8 -14.9 -15.2 0.52", "Ga 65 (5 O) 3.47 27.9 27.3 27.6 27.9 0.25", "O 118 (Ga3) 3.53 3.58 4.25 4.01 4.42 0.64", "O 113 (Ga3) 3.65 6.17 6.32 5.91 6.52 0.23", "O 159 (Ga3) 3.69 5.45 5.63 5.23 5.86 0.32", "O 142 (Ga3) 3.73 4.90 4.66 4.35 4.83 0.93", "O 76 (Ga3) 3.81 6.20 5.69 5.36 5.80 0.63", "Ga 62 (4 O) 3.86 -17.8 -15.7 15.7 -16.3 0.99"]}, "run_times": ["r²SCAN ground state, with core levels and field gradients, in VASP, 2 runs (180 to 181 atoms): 668 to 736 s each on 16 vCPUs (AMD EPYC).", "LAK ground state, with core levels and field gradients, in VASP (181 atoms): 926 s on 16 vCPUs (AMD EPYC).", "HSE06 ground state, with core levels and field gradients, in VASP (181 atoms): 3,753 s on 16 vCPUs (AMD EPYC)."]}